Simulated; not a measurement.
{"formula": "BaBi2O6", "space_group": "P-31m", "property": "point defect", "of": {"defect": "Co on Bi's site"}, "method": {"name": "r²SCAN supercell at one k-point, searched from several starting structures in PBEsol, corrected for its size, and set against HSE06's band edges", "program": "VASP 6.6.1, with our DFT code for the band edges and the permittivity, and pydefect 0.10.1 for the correction", "known_error": "Twenty-nine levels of Ti to Cu, nearly all in tetrahedral semiconductors, were 0.2 eV from measured ones on average, but both in gaps of over 3.5 eV were 0.8 too high; formation energies were 0.5 eV off for Schottky and Frenkel pairs, nearly all in halides, and a like calculation of neutral oxygen vacancies was 0.8 eV off."}, "notes": ["Charges from +4 to −4 were calculated, in a supercell of 54 atoms whose images lie 9.7 Å apart. There, at one mean-value k-point, away from Γ, VASP relaxed 40 defect structures with PBEsol, and then, with r²SCAN, the best at each charge that the defect held. A relaxation stops, often at its first step in the second functional, once it is predicted to gain under 4 meV more in the first or 8 meV in the second, and that gain is counted. One that runs out of steps may have up to 50 meV left. The size correction (after Kumagai and Oba) uses a static permittivity of 8.3 to 13.0 by axis.", "Only the nearest neighbours are listed, so longer bonds may be left out. In such a compound of Bi, HSE06's gap may be too wide as well as too narrow, and the levels' depths err with it. The edges' error also passes into the formation energies of charged states, and of those with a shallow or localised carrier.", "The remaining notes are on the crystal's structure and ground state.", "The gap in r²SCAN is typically 20 to 30% too narrow, by our tests."], "caution": "Some of these results are doubtful; see the notes after them.", "structure": {"cell": {"a": 5.606, "c": 5.779}, "sites": [["Ba", "1a", 0, 0, 0], ["Bi", "2d", "1/3", "2/3", 0.5], ["O", "6k", 0.3805, 0, 0.295]], "relaxed_in": "r²SCAN", "starting_structure": "a calculated one, made by putting other elements into a structure from the Materials Project or the Crystallography Open Database and relaxing it with the learned potential PET-OMat"}, "values": {"host_band_gap_eV": 2.82, "stable_charges": [1, 0, -1], "further_charges_may_be_stable": true, "transition_levels": [{"charges": "+1/0", "above_valence_band_eV": 1.16, "below_conduction_band_eV": 1.65}, {"charges": "0/-1", "above_valence_band_eV": 2.14, "below_conduction_band_eV": 0.68}], "formation_energy_with_fermi_level_at_valence_band_top_eV": {"+1": 0.26, "0": 1.42, "-1": 3.56, "-2": 6.84}, "formation_energy_with_fermi_level_in_mid_gap_eV": 1.42, "growth_for_these_energies": {"chemical_potentials_from_elements_at_0_K_eV": {"Co": -3.29, "Bi": -3.02}, "in_equilibrium_with": ["solid Ba₂Bi₂O₇ (structure by analogy)", "solid Bi₄O₇ from the Materials Project", "solid BaCoO₃ from the Materials Project"]}, "unpaired_electrons": {"+1": 3, "0": 2, "-1": 1}, "capture_of_a_carrier": {"charge_before": 1, "captures": "electron", "zero_phonon_line_eV": 1.65, "relaxation_energy_eV": 0.6, "mean_phonon_energy_meV": 55, "huang_rhys_factor": 11.0, "classical_barrier_to_nonradiative_capture_eV": 0.46, "emission_peak_if_radiative_eV": 1.05, "emission_width_at_300_K_eV": 0.48}}, "ground_state": {"method": "r²SCAN", "program": "our DFT code", "energy_above_hull_meV_per_atom": 0, "magnetic_order": "none"}, "notes_on_the_results": {"notes": ["Aligned by the mean electrostatic potential, HSE06's valence-band top lies 0.74 eV below r²SCAN's, and its conduction-band bottom 0.20 eV above r²SCAN's, whose gap is 1.87 eV with the supercell's settings. These values leave out spin–orbit coupling, which widens the ground state's gap by 0.03 eV. Unless it is said below, a deep level stays put while those edges move, so its depth changes by that edge's shift.", "At a charge of −1, with one unpaired electron and 72% of the atoms' spin on one Co, it has 6 O at 1.82 to 1.94 Å, where Bi had 6 O at 2.11 Å. At a charge of 0, with two unpaired electrons and 72% of the atoms' spin on one Co, it has 6 O at 1.84 to 1.87 Å, where Bi had 6 O at 2.11 Å. At a charge of +1, with three unpaired electrons and 56% of the atoms' spin on one Co, it has 6 O at 1.83 Å, where Bi had 6 O at 2.11 Å. At a charge of +2, with four unpaired electrons and 72% of the atoms' spin on one Co and two O, it has 6 O at 1.80 to 1.85 Å, where Bi had 6 O at 2.11 Å. At a charge of +3, with five unpaired electrons and 50% of the atoms' spin on one Co, it has 6 O at 1.74 to 2.14 Å, where Bi had 6 O at 2.11 Å, and lies 0.6 Å off the site, and 2 O atoms have moved 0.7 Å towards the defect's site, and two O have formed a bond of 1.38 Å.", "By these energies the crystal can't form from O₂ at 1000 K and 1 bar (−1.10 eV for O), so the growth that needs the least of that gas is taken, whether or not it is the best.", "At a charge of +1 the defect can capture an electron from the conduction-band bottom, which frees 1.65 eV. The atoms then move, by 2.1 amu^½ Å in mass-weighted distance, and give 0.60 eV to phonons, so the emission peaks at 1.05 eV. Of that relaxation, 0.35 eV is the correction for the cell's size, mostly for the ions' polarisation beyond it. The motion and its forces are only those within the cell. By the forces that set off that motion, the phonons' mean energy is 55 meV, and so the Huang–Rhys factor is 11. That makes the band 0.43 eV wide at half its height in the cold, and 0.48 eV at 300 K. The two states' parabolas cross 0.46 eV up, which is the classical barrier to capture without light. Any error in HSE06's gap passes into these energies. Stiff modes rule the phonons' mean energy, so the Huang–Rhys factor is a lower bound. This isn't the light of a transition within Co's own d or f shells, which wasn't calculated. In our tests in GaN, this method's emission peaks were 0.15 to 0.9 eV too low.", "Where Co has a partly filled d or f shell, its levels are less sure, since r²SCAN misplaces such a shell. The spin isn't settled, since with two unpaired electrons the charge of +2 lies only about 0.13 eV higher than with four. At a charge of −2 a state with two unpaired electrons lay lowest in PBEsol, but had some of its charge in a band. So the one that was kept, with no unpaired electrons, may be an excited state, and that charge more stable than it seems. At a charge of +4 a state with two unpaired electrons lay lowest in PBEsol, but had some of its charge in a band. So the one that was kept, with no unpaired electrons, may be an excited state, and that charge more stable than it seems. At a charge of +3 a state with three unpaired electrons lay lowest in PBEsol, but had some of its charge in a band. So the one that was kept, with five unpaired electrons, may be an excited state, and that charge more stable than it seems.", "At a charge of +2, but for the move of the valence-band top to HSE06's, holes are bound hardly more deeply than in the perfect crystal, if at all, and may lie on the host. So that charge isn't counted. Whether a charge more positive than +1 is stable isn't known, since that turns on an energy that this method can't give.", "These numbers aren't settled, and are only for information. With the Fermi level at the valence-band top, the formation energy came out at 0.65 eV at a charge of +4, −0.59 eV at +3 and −0.21 eV at +2. Counted from the valence-band top, the runs put the level (+3/+2) at 0.38 eV and the level (+2/+1) at 0.46 eV.", "The remaining notes are on the crystal's structure and ground state.", "Learned potentials relaxed some other structures of this formula and put them higher, and DFT didn't calculate them, so one may still be lower."]}, "run_times": {"this_property": ["Our DFT code, HSE06 single point with band energies (9 atoms, 4×4×4 k-mesh, bands at 2 k-points): 25 s on 16 vCPUs (AMD EPYC).", "Our DFT code, r²SCAN single point with band energies (9 atoms, 5×5×5 k-mesh, bands at 4 k-points): 10 s on 4 vCPUs (AMD EPYC).", "Our DFT code, r²SCAN DFPT Γ-point phonons, permittivity and Born charges with their ground state (9 atoms, 5×5×5 k-mesh, further k-points of its own for the field's response): 27 s on 16 vCPUs (AMD EPYC).", "pydefect, finite-size charge corrections, 48 runs: 2 to 3 s each on 4 vCPUs, summing to 1.9 min.", "Its runs, timed or not, include those on the perfect crystal, and any on an element, but not those behind its hull of competing phases."]}}